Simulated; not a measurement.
{"formula": "Cs2Rb3PuO6", "space_group": "C2/m", "property": "relaxed structure and formation energy", "method": {"name": "r²SCAN+U (U = 1 eV on Pu)", "program": "dft", "known_error": "On 18 oxides and halides of Np and Pu in our tests, each left out of the fit of its elements' energies, it missed measured formation enthalpies by 0.04 eV per atom on average, but, partly against estimated enthalpies, it put some halides 0.05 to 0.27 too low."}, "notes": ["A learned potential took the relaxation's first steps, and DFT finished it. No distortion of lower symmetry was looked for, except any that an order of spins or orbitals brings, so the crystal may be unstable against one.", "The values with spin–orbit coupling rest on a further run, with no atom moved and the spins started along c. All the others leave it out.", "The hull is built from a list of measured and predicted phases of these elements, in the same method. Most of those were relaxed by a learned potential and then loosely by DFT, which in a few left the potential's cell as it was.", "The energies of the metals with a U, and of O₂, F₂ and Cl₂, each have a shift that is fitted to measured formation enthalpies.", "The density takes Pu's mass number as 244.", "A label such as Rb1 counts that element's sites, in the structure's order.", "The formation energy is relative to bcc Cs, bcc Rb, Pu's fitted energy and O₂'s fitted energy.", "Our list of phases has no other structure of this formula, so none was compared.", "The moments on plutonium are the spins alone, without the orbital moment, which opposes the spin and is usually as large or larger. The real moments on plutonium, and their order, may be quite different, or they may vanish.", "Plutonium has no stable isotope, so this crystal is radioactive.", "The formation energy isn't corrected for spin–orbit coupling.", "In our tests on NpO₂ and PuO₂, the gap in r²SCAN+U was 0.9 to 1.4 eV too narrow (against the measured gaps in McCleskey et al., J. Appl. Phys. 113, 013515, 2013).", "With spin–orbit coupling a gap in r²SCAN+U is usually too narrow, so it needn't be nearer the real one than the gap without.", "r²SCAN+U can choose the wrong magnetic order, or give one to a crystal that really has none."], "caution": "Some of these results are doubtful; see the notes after them.", "values": {"formation_energy_eV_per_atom": -2.028, "energy_above_hull_meV_per_atom": 13, "band_gap_eV": 2.39, "gap_is_direct": false, "least_direct_gap_eV": 2.43, "density_g_per_cm3": 5.42, "volume_Å3_per_atom": 22.01, "magnetic_order": "ferromagnetic", "kind_of_order_is_decided_in_this_method": false, "net_moment_μB_per_formula_unit": 1.0, "band_gap_with_spin_orbit_eV": 1.94, "dimensions_of_bonding": 3, "is_polar": false, "nearest_neighbours_Å": {"Pu–O": 2.02, "Rb–O": 2.77, "Cs–O": 3.0}, "neighbours": {"Cs": "6 O (4 at 3.00 and 2 at 3.04 Å)", "Rb1": "6 O (4 at 2.80 and 2 at 3.64 Å) [2 more O at 4.26 Å]", "Rb2": "6 O (2 at 2.77, 2 at 2.80 and 2 at 3.63 Å) [4 more O at 4.31 to 4.36 Å]", "Pu": "6 O (2 at 2.02 and 4 at 2.03 Å) [PuO₆ octahedron]", "O1": "1 Pu at 2.02 Å, 3 Rb (2 at 2.77 and 1 at 3.64 Å) and 2 Cs at 3.00 Å", "O2": "1 Pu at 2.03 Å, 3 Rb (2 at 2.80 and 1 at 3.63 Å) and 2 Cs at 3.00 and 3.04 Å"}, "shortest_distances_of_other_pairs_Å": {"Rb–Pu": 3.83, "Cs–Rb": 3.85, "Rb–Rb": 3.9}, "lowest_mixture_of_other_formulas": [{"formula": "Rb5PuO6", "space_group": "C2/m", "share_of_atoms": 0.6, "formation_energy_eV_per_atom": -2.041, "structure_is_from": "Alexandria"}, {"formula": "Cs5PuO6", "space_group": "C2/m", "share_of_atoms": 0.4, "formation_energy_eV_per_atom": -2.038, "structure_is_from": "Alexandria"}], "energy_above_that_mixture_meV_per_atom": 13}, "structure": {"cell": {"a": 7.073, "b": 12.178, "c": 6.597, "beta": 111.65}, "sites": [["Cs", "4g", 0, 0.1674, 0], ["Rb", "2c", 0, 0, 0.5], ["Rb", "4h", 0, 0.34, 0.5], ["Pu", "2b", 0, 0.5, 0], ["O", "4i", 0.3299, 0, 0.1871], ["O", "8j", 0.181, 0.3829, 0.1952]], "relaxed_in": "r²SCAN+U (U = 1 eV on Pu)", "before_relaxation": {"source": "a calculated one from the Alexandria database", "space_group": "C2/m", "cell": {"a": 7.128, "b": 12.378, "c": 6.715, "beta": 111.5}, "sites": [["Cs", "4g", 0, 0.1682, 0], ["Rb", "2c", 0, 0, 0.5], ["Rb", "4h", 0, 0.3453, 0.5], ["Pu", "2b", 0, 0.5, 0], ["O", "4i", 0.3275, 0, 0.1845], ["O", "8j", 0.18, 0.3839, 0.1942]]}}, "notes_on_the_results": {"notes": ["The lowest orders that were compared lie within 1 meV per magnetic atom of each other, so in this method the crystal would order only below about 10 K, if at all, unless other pairs of spins couple more strongly.", "The magnetic order is undecided, since the lowest states are too close to rank with confidence.", "Occupations of the f shells' natural orbitals, out of 1 for each spin, with U = 1 eV on Pu: Pu, majority 0.99, 0.51 × 3, 0.23 × 3 and minority 0.35, 0.34 × 2, 0.20 × 3, 0.00. These 5f orbitals are found without spin–orbit coupling, which would mix them, so the real states are combinations of them.", "The electrons with a U may settle in several states, and this is the lowest that a search found in this cell.", "The band gap runs from the top of the valence bands at the zone-boundary point k = (0.5, 0.5, −0.5) in the minority spin to the bottom of the conduction bands at the zone-boundary point k = (0, 1, 0) in the other. The least direct gap within one spin lies at the zone-boundary point k = (0, 1, 0). Here k is in the reciprocal axes of the conventional cell."]}, "run_times": {"relaxation_and_ground_state": ["The learned potential PET-OMat, first guess at the structure, which DFT may not use (12 atoms): 15 s on 4 vCPUs (AMD EPYC).", "r²SCAN+U single point, 9 runs: from 18 s (12 atoms, 36 k-points, light settings) to 69 s (12 atoms, 36 k-points, spin-polarised) on 4 vCPUs (Intel Xeon), summing to 5.4 min.", "r²SCAN+U single point, 8 runs (spin-polarised): from 11 s (24 atoms, 18 k-points, light settings) to 89 s (24 atoms, 80 k-points) on 16 vCPUs, summing to 4.3 min.", "r²SCAN+U search for the lowest filling of the orbitals, 2 runs (12 atoms, 12 k-points, spin-polarised, light settings): 19 to 99 s each on 4 vCPUs (Intel Xeon).", "r²SCAN+U relaxation (12 atoms, 36 k-points, spin-polarised, 5 steps): 49 s on 16 vCPUs (Intel Xeon).", "r²SCAN+U single point with band energies, 3 runs (12 atoms, 160 k-points, spin-polarised): from 36 s (bands at 17 k-points) to 43 s (bands at 98 k-points) on 16 vCPUs (Intel Xeon), summing to 1.9 min.", "r²SCAN+U single point with band energies (12 atoms, 3×3×3 k-mesh, bands at 13 k-points, spin-polarised): 56 s on 4 vCPUs (Intel Xeon).", "r²SCAN+U+SOC single point with band energies, 2 runs (12 atoms, 3×3×3 k-mesh): 52 s (bands at 13 k-points) and 6.2 min (with a search for the band edges over many further k-points) on 16 vCPUs (Intel Xeon).", "Together these used 4.3 vCPU-hours."]}}